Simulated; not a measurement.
{"formula": "Sc2SiO5", "space_group": "I4_1/amd", "property": "Bader charges", "method": {"name": "r²SCAN, with Bader's analysis of the density", "program": "our DFT code", "known_error": "In our tests on over 100 crystals, our DFT code's and VASP's mean charges of an element differed by 0.01 e in the median, and by about 0.3 e at most, in perchlorates, where our DFT code's match a calculation with all the electrons."}, "notes": ["Sites are numbered by element in the order of the structure's list, and are given only where an element's atoms differ by 0.05 e or more.", "A Bader charge is not an oxidation state: in a salt it's usually smaller, and in an alloy it also counts how the atoms share the space.", "Our own script averages the atoms' charges, and gives any maximum of the density on a bond between two like atoms of a non-metal or metalloid to those atoms.", "The remaining notes are on the crystal's structure and ground state.", "The gap in r²SCAN is typically 20 to 30% too narrow, by our tests."], "structure": {"origin_choice": 2, "cell": {"a": 5.586, "c": 12.716}, "sites": [["Sc", "8c", 0, 0, 0], ["Si", "4b", 0, 0.25, 0.375], ["O", "4a", 0, 0.75, 0.125], ["O", "16h", 0, 0.0025, 0.3062]], "relaxed_in": "r²SCAN", "starting_structure": "a calculated one from the Alexandria database"}, "values": {"mean_charges_e": {"Sc": 2.14, "Si": 3.32, "O": -1.52}, "charges_of_unlike_sites_e": {"O1": -1.38, "O2": -1.56}, "mean_basin_volumes_Å3": {"Sc": 8.4, "Si": 2.9, "O": 15.9}}, "ground_state": {"method": "r²SCAN", "program": "our DFT code", "energy_above_hull_meV_per_atom": 65, "magnetic_order": "none"}, "notes_on_the_results": {"notes": ["The remaining notes are on the crystal's structure and ground state.", "Another structure of this formula, one from the Materials Project in space group C2/c, lies 49 meV per atom below the crystal."]}, "run_times": {"this_property": ["Our DFT code, r²SCAN single point with Bader charges (16 atoms, 200 k-points): 21 s on 4 vCPUs (AMD EPYC)."]}}